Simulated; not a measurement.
{"formula": "C8H12Br2N5ORe", "space_group": "P-1", "property": "refractive index and optical absorption", "method": {"name": "r²SCAN+rVV10 by independent particles, moved to HSE06's gap, without excitons, local fields, phonons or spin–orbit coupling", "program": "dft", "known_error": "In our tests on three crystals of molecules or rare-gas atoms the refractive index was 6 to 9% too high, partly because their relaxed cells are denser than the measured ones."}, "notes": ["If p, d or f levels of Re form a band edge, spin–orbit coupling mixes them, which can brighten a weak or forbidden transition, though not one that parity forbids, and can shrink the spread between polarisations.", "The onsets rest on HSE06's gap, which is too narrow in such crystals, and leave out excitons, which lower a real edge and so take back much of that error, or reverse it. In our two tests, that gap lay 0.3 and 0.4 eV above the measured edge of absorption.", "Coordinates of k are in the reciprocal axes of the conventional cell.", "The remaining notes are on the crystal's structure and ground state.", "In a crystal of molecules, the gap in r²SCAN+rVV10 was typically 35 to 45% narrower than by G₀W₀ in our tests."], "caution": "The crystal's structure or ground state is in some doubt; see the notes after the results.", "values": {"refractive_index_at_long_wavelengths": 1.88, "electronic_permittivity": 3.53, "refractive_index_at_589_nm": 1.95, "refractive_index_at_589_nm_by_polarisation": {"at 21° from b": 1.83, "at 37° from a": 1.95, "at 24° from c": 2.05}, "birefringence_at_long_wavelengths": 0.175, "birefringence_at_589_nm": 0.218, "abbe_number": 16, "onset_of_direct_absorption_at_1_per_μm_eV": 3.21, "onset_above_band_gap_eV": 0.09, "onset_of_direct_absorption_at_10_per_μm_eV": 4.39, "direct_absorption_at_589_nm_per_μm": 0, "efficiency_of_an_ideal_solar_cell_0.5_μm_thick_by_direct_absorption_percent": 1.7}, "structure": {"cell": {"a": 8.032, "b": 9.127, "c": 9.613, "alpha": 91.47, "beta": 83.94, "gamma": 88.73}, "sites": [["Re", "2i", 0.178, 0.1661, 0.3449], ["C", "2i", 0.0231, 0.6984, 0.229], ["C", "2i", 0.0739, 0.846, 0.2535], ["C", "2i", 0.2042, 0.7769, 0.5387], ["C", "2i", 0.312, 0.9524, 0.906], ["C", "2i", 0.3485, 0.5148, 0.8217], ["C", "2i", 0.3775, 0.7714, 0.484], ["C", "2i", 0.4527, 0.3934, 0.8577], ["C", "2i", 0.4654, 0.9105, 0.8225], ["O", "2i", 0.2751, 0.0934, 0.6205], ["N", "2i", 0.0648, 0.7914, 0.5806], ["N", "2i", 0.1112, 0.964, 0.2801], ["N", "2i", 0.2341, 0.114, 0.5074], ["N", "2i", 0.4096, 0.1226, 0.2422], ["N", "2i", 0.4639, 0.7041, 0.115], ["H", "2i", 0.0188, 0.3502, 0.6707], ["H", "2i", 0.0795, 0.2996, 0.8369], ["H", "2i", 0.1274, 0.6316, 0.1776], ["H", "2i", 0.2039, 0.9157, 0.8555], ["H", "2i", 0.3068, 0.4935, 0.7184], ["H", "2i", 0.3038, 0.0714, 0.9223], ["H", "2i", 0.3113, 0.9, 1.0069], ["H", "2i", 0.2397, 0.5296, 0.8994], ["H", "2i", 0.388, 0.7556, 0.3703], ["H", "2i", 0.4219, 0.614, 0.8186], ["H", "2i", 0.4344, 0.8745, 0.5099], ["H", "2i", 0.4457, 0.6814, 0.5275], ["Br", "2i", 0.0928, 0.2668, 0.1131], ["Br", "2i", 0.2562, 0.4295, 0.4108]], "relaxed_in": "r²SCAN+rVV10", "starting_structure": "a measured one from the Crystallography Open Database"}, "ground_state": {"method": "r²SCAN+rVV10", "program": "dft", "energy_above_hull_meV_per_atom": 292, "magnetic_order": "none"}, "notes_on_the_results": {"notes": ["Every transition is moved up by 0.89 eV, which makes the least direct gap 3.19 eV, as in HSE06. The band gap in HSE06 is 3.12 eV, and without phonons nothing is absorbed between the two.", "The transition across r²SCAN+rVV10's least direct gap, at the zone-boundary point k = (0.5, 0, 0.5), is weak: its Kane energy 2|p|²/m is 0.03 eV, as a mean over polarisations. The first transition at that point whose mean Kane energy is 1 eV or more lies 1.32 eV higher.", "Some polarisation reaches 1 per μm at 3.19 eV, and each has done so by 3.73 eV. But they don't all reach it at once until 4.39 eV.", "Up to 10 eV, the mean ε₂, smoothed by 0.1 eV, has peaks of 0.21 at 3.5 eV, 8.3 at 4.7 eV, 2.9 at 6.5 eV and 4.3 at 9.3 eV.", "Sunlight (AM1.5G) offers 1.3 mA/cm² above the band gap of 3.12 eV, of which a film 500 nm thick on a mirror, with no reflection at its front, absorbs 0.7 by direct transitions. With only the radiative loss of a perfect absorber with that gap, a film's efficiency would be 1.7%.", "The remaining notes are on the crystal's structure and ground state.", "The crystal's relaxation moved far from the starting structure.", "Its volume ends 8% smaller than in the measured structure from which it began. The calculation leaves out thermal and zero-point expansion."]}, "run_times": {"this_property": ["HSE06 single point with band energies (58 atoms, 16 k-points, bands at 4 k-points): 48 s on 32 vCPUs (Intel Xeon).", "r²SCAN+rVV10 single point with independent-particle optics (58 atoms, 36 k-points, 271 bands, k·p interpolation between the k-points): 59 s on 16 vCPUs (Intel Xeon).", "r²SCAN+rVV10 single point with independent-particle optics (58 atoms, 36 k-points, 1 k-point for the optics, 89 empty bands): 73 s on 16 vCPUs (Intel Xeon).", "Together these used 61 vCPU-minutes."]}}